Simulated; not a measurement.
{"formula": "Ta5NbW6", "space_group": "Immm", "property": "relaxed structure and formation energy", "method": {"name": "r²SCAN", "program": "dft", "known_error": "On alloys and other crystals with few anions or none in our tests, it missed measured formation enthalpies by 0.05 eV per atom and volumes by 1.5% on average. Its competing phases and elements may have used any of our builds. Put on one zero, their energies agreed within 0.13 meV per atom in nine of ten, but about one magnetic run in fifty ended in another state."}, "notes": ["A learned potential took the relaxation's first steps, and DFT finished it. No distortion of lower symmetry was looked for, except any that an order of spins or orbitals brings, so the crystal may be unstable against one.", "The values with spin–orbit coupling rest on a further run, with no atom moved. All the others leave it out.", "The hull is built from a list of measured and predicted phases of these elements, in the same method. Most of those were relaxed by a learned potential and then loosely by DFT, which in a few left the potential's cell as it was.", "In our tests the cohesive energies of 22 transition metals missed by 0.4 eV per atom on average, and a compound carries its elements' errors in proportion.", "The states at the Fermi level are averaged over about 0.1 eV.", "A label such as Ta1 counts that element's sites, in the structure's order.", "The formation energy is relative to bcc Ta, bcc Nb and bcc W.", "Our list of phases has no other structure of this formula, so none was compared."], "structure": {"cell": {"a": 4.561, "b": 6.457, "c": 13.681}, "sites": [["Ta", "2a", 0, 0, 0], ["Ta", "4i", 0, 0, 0.3326], ["Ta", "4j", 0.5, 0, 0.1665], ["Nb", "2d", 0.5, 0, 0.5], ["W", "4h", 0, 0.2495, 0.5], ["W", "8l", 0, 0.2503, 0.1665]], "relaxed_in": "r²SCAN", "before_relaxation": {"source": "a calculated one from the Alexandria database", "space_group": "Immm", "cell": {"a": 4.573, "b": 6.502, "c": 13.748}, "sites": [["Ta", "2a", 0, 0, 0], ["Ta", "4i", 0, 0, 0.3327], ["Ta", "4j", 0.5, 0, 0.1665], ["Nb", "2d", 0.5, 0, 0.5], ["W", "4h", 0, 0.2497, 0.5], ["W", "8l", 0, 0.2502, 0.1666]]}}, "values": {"formation_energy_eV_per_atom": -0.088, "energy_above_hull_meV_per_atom": 15, "cohesive_energy_eV_per_atom": 7.92, "band_gap_eV": 0.0, "states_at_fermi_level_per_eV_per_atom": 0.75, "unenhanced_sommerfeld_coefficient_mJ_per_K2_per_mol_of_atoms": 1.77, "density_g_per_cm3": 17.32, "volume_Å3_per_atom": 16.79, "magnetic_order": "none", "formation_energy_with_spin_orbit_eV_per_atom": -0.084, "band_gap_with_spin_orbit_eV": 0.0, "states_at_fermi_level_with_spin_orbit_per_eV_per_atom": 0.77, "dimensions_of_bonding": 3, "is_polar": false, "nearest_neighbours_Å": {"Nb–W": 2.79, "Ta–W": 2.79}, "neighbours": {"Ta1": "8 W (4 at 2.79 and 4 at 2.80 Å), 4 Ta at 3.22 Å and 2 Nb at 3.23 Å", "Ta2": "8 W (6 at 2.79 and 2 at 2.80 Å), 4 Ta (2 at 3.22 and 2 at 3.23 Å) and 2 Nb at 3.23 Å", "Ta3": "8 W (2 at 2.79 and 6 at 2.80 Å) and 6 Ta (4 at 3.22 and 2 at 3.23 Å)", "Nb": "8 W at 2.79 Å and 6 Ta at 3.23 Å", "W1": "2 Nb at 2.79 Å, 6 Ta (2 at 2.79 and 4 at 2.80 Å) and 6 W (5 at 3.22 and 1 at 3.24 Å)", "W2": "7 Ta (4 at 2.79 and 3 at 2.80 Å), 1 Nb at 2.79 Å and 6 W (3 at 3.22 and 3 at 3.23 Å)"}, "lowest_mixture_of_other_formulas": [{"formula": "Ta4W5", "space_group": "P-3m1", "share_of_atoms": 0.75, "formation_energy_eV_per_atom": -0.113, "structure_is_by_analogy": true}, {"formula": "TaW", "space_group": "Imma", "share_of_atoms": 0.167, "formation_energy_eV_per_atom": -0.107, "structure_is_from": "OQMD"}, {"formula": "Nb", "share_of_atoms": 0.083}], "energy_above_that_mixture_meV_per_atom": 15}, "notes_on_the_results": {"notes": ["The relaxed crystal is itself among the listed phases, one from Alexandria.", "No lower state came from starting with parallel or opposed spins."]}, "run_times": {"relaxation_and_ground_state": ["The learned potential PET-MAD, first guess at the structure, which DFT may not use (12 atoms): 14 s on 4 vCPUs (AMD EPYC).", "r²SCAN single point, 17 runs (12 atoms): from 12 s (160 k-points, light settings) to 30 s (160 k-points, spin-polarised, light settings) on 4 vCPUs (AMD EPYC), summing to 6.0 min.", "r²SCAN single point, 3 runs: from 12 s (12 atoms, 480 k-points) to 20 s (24 atoms, 80 k-points, spin-polarised, light settings) on 16 vCPUs (AMD EPYC), summing to 49 s.", "r²SCAN relaxation (12 atoms, 192 k-points, 5 steps): 12 s on 16 vCPUs (AMD EPYC).", "r²SCAN single point with band energies (12 atoms, 240 k-points, bands at 194 k-points): 19 s on 16 vCPUs (AMD EPYC).", "r²SCAN single point with density of states (12 atoms, 135 k-points, 1,080-point k-mesh for the density of states): 10 s on 16 vCPUs (AMD EPYC).", "r²SCAN+SOC single point with density of states (12 atoms, 135 k-points, 1,080-point k-mesh for the density of states): 41 s on 16 vCPUs (AMD EPYC).", "Together these used 60 vCPU-minutes."]}}